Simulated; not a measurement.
{"formula": "Na4Zr2Si3O12", "space_group": "R-3c", "property": "spin–orbit splittings at the band edges", "method": {"name": "r²SCAN with spin–orbit coupling", "program": "dft", "known_error": "In our tests on 11 semiconductors with no atom heavier than tellurium, r²SCAN's split-off energies were typically 5% under the measured ones (in Carrier and Wei, arXiv:cond-mat/0403409), while its gaps are usually too narrow, and its spin splittings have had only one test against measurement (Sakano et al., arXiv:1205.3005)."}, "notes": ["The bands, and so the gap, were made self-consistent with spin–orbit coupling, with no atom moved.", "The crystal has an inversion, which with time reversal keeps every level twofold, so no band's spins are split.", "The remaining notes are on the crystal's structure and ground state.", "A measured crystal that otherwise matches it is reported with a distortion to a lower symmetry, which the calculated one lacks.", "The gap in r²SCAN is typically 20 to 30% too narrow, by our tests."], "values": {"r²SCAN_gap_without_the_coupling_eV": 5.07, "r²SCAN_gap_with_the_coupling_eV": 5.07, "valence_top_at": "Γ", "conduction_bottom_at": "Γ", "valence_spin_splitting_meV": 0, "valence_spin_splitting_coefficient_α_eV_Å": 0, "conduction_spin_splitting_meV": 0, "conduction_spin_splitting_coefficient_α_eV_Å": 0}, "structure": {"cell": {"a": 9.225, "c": 21.987}, "sites": [["Na", "6b", 0, 0, 0], ["Na", "18e", 0.3675, 0, 0.25], ["Zr", "12c", 0, 0, 0.146], ["Si", "18e", 0.7022, 0, 0.25], ["O", "36f", 0.012, 0.2003, 0.6902], ["O", "36f", 0.0176, 0.1844, 0.417]], "relaxed_in": "r²SCAN", "starting_structure": "a measured one from the Crystallography Open Database"}, "ground_state": {"method": "r²SCAN", "program": "dft", "energy_above_hull_meV_per_atom": 2, "magnetic_order": "none"}, "notes_on_the_results": {"notes": ["Without the coupling, neither edge is a threefold level that lies clear of the other bands, so no split-off energy is given.", "The remaining notes are on the crystal's structure and ground state.", "The crystal's relaxation began in space group R3c with 42 atoms in the primitive cell, and ended within 0.03 Å of the higher symmetry of space group R-3c."]}, "run_times": {"this_property": ["r²SCAN+SOC single point with band energies (42 atoms, 3×3×3 k-mesh, with a search for the band edges over many further k-points): 39 s on 16 vCPUs (AMD EPYC)."]}}